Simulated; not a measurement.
{"formula": "LiPd2Ge", "space_group": "Fm-3m", "property": "sound speeds, the Debye temperature, and rough estimates of the thermal conductivity", "method": {"name": "Christoffel's equation for sound, starting from the crystal as relaxed in r²SCAN+rVV10", "program": "dft", "run_in": "r²SCAN+rVV10", "by_quantity": ["Debye temperature, longitudinal speed of sound, transverse speed of sound: r²SCAN+rVV10, from the elastic constants"], "in_general": "The elastic constants, from strained cells in the ground state's own method, give the speeds and the Debye temperature. Cahill's model gives the conductivity of a glass, and Slack's formula a rough one for the crystal, with no scattering calculated and the anharmonicity guessed from Poisson's ratio. In our test on 51 measured crystals, with r²SCAN's elastic constants, Slack's was typically off by a factor of 2.6, either way. The ground state's own program gives the stresses. Our own scripts fit the elastic constants to them, and apply the published formulas."}, "structure": {"cell": {"a": 6.001}, "sites": [["Li", "4a", 0, 0, 0], ["Pd", "8c", 0.25, 0.25, 0.25], ["Ge", "4b", 0.5, 0.5, 0.5]], "relaxed_in": "r²SCAN+rVV10", "starting_structure": "a calculated one from the Materials Project"}, "values": {"longitudinal_sound_speed_of_a_polycrystal_in_km/s": 4.58, "shear_sound_speed_of_a_polycrystal_in_km/s": 1.97, "Debye_mean_of_the_sound_speeds_in_km/s": 2.1, "highest_sound_speed_in_any_direction_in_km/s": 5.19, "lowest_sound_speed_in_any_direction_in_km/s": 1.05, "acoustic_impedance_of_a_polycrystal_in_MRayl": 41.1, "Debye_temperature_from_the_elastic_constants_in_K": 262, "least_lattice_thermal_conductivity_at_300_K_by_Cahill's_model_in_W/(m_K)": 0.76, "lattice_thermal_conductivity_at_300_K_by_Slack's_formula_in_W/(m_K)": null}, "notes_on_the_results": {"notes": ["Sound, from the elastic constants by the DFT code's r²SCAN+rVV10: in a polycrystal 4.58 km/s lengthwise and 1.97 in shear, from a bulk modulus of 142 GPa, a shear modulus of 35.0 GPa and a density of 8.99 g/cm³. Its acoustic impedance is 41.1 MRayl.", "The three waves' speeds in km/s are 4.15, 2.89 and 2.89 along a. Over all directions they range from 1.05 to 5.19.", "Debye temperature: 262 K, from a mean speed of 2.10 km/s, which is over the single crystal's directions and weights the slowest waves most.", "Cahill's model gives 0.76 W/(m K) at 300 K for the conductivity that its lattice would have as a glass, which is roughly the least that it could have.", "In r²SCAN+rVV10 it is a metal, whose electrons carry and scatter heat, so Slack's estimate is left out."]}, "run_times": {"this_calculation": ["r²SCAN+rVV10 relaxation in a fixed cell for the elastic constants, 2 runs (4 atoms, 17×17×17 k-mesh): 14 s (3 steps) and 16 s (2 steps) on 16 vCPUs (AMD EPYC)."]}}